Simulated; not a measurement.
{"formula": "Sc4AlC2Sb", "space_group": "P-6m2", "property": "Mössbauer parameters", "of": {"nucleus": "121Sb"}, "method": {"name": "r²SCAN", "program": "dft", "known_error": "In our tests its isomer shifts missed 16 measured ones by 0.5 mm/s on average, and its quadrupole couplings missed 83 measured ones of various elements, three of them Sb's, by 10% in the median."}, "notes": ["The parameters are for atoms at rest. Velocities are for the γ ray of 37.13 keV. The coupling is eQVzz, for the ground level's tabulated quadrupole moment Q of −543 mb (Stone, IAEA, INDC(NDS)-0833, 2021).", "The isomer shift is against InSb, from the density at the nucleus by a straight line that is fitted to the measured shifts of 16 sites. In our tests that line put InSb itself at +0.47 mm/s, and not at zero. How well it ranks similar crystals hasn't been tested.", "Spin–orbit coupling is left out, which can move the gradients at and beside Sb. In our tests it moved some heavy elements' by next to nothing, and Bi's in Bi₂Se₃ by over half."], "structure": {"cell": {"a": 3.358, "c": 14.606}, "sites": [["Sc", "2g", 0, 0, 0.3339], ["Sc", "2h", "1/3", "2/3", 0.167], ["Al", "1a", 0, 0, 0], ["C", "2i", "2/3", "1/3", 0.2544], ["Sb", "1d", "1/3", "2/3", 0.5]], "relaxed_in": "r²SCAN", "starting_structure": "a calculated one from the Open Quantum Materials Database"}, "values": {"sites": {"Sb": {"isomer_shift_mm_per_s": -0.83, "quadrupole_coupling_mm_per_s": 15.7, "Vzz_1e21_V_per_m2": -35.8, "asymmetry": 0, "Vzz_axis": "along c"}}}, "ground_state": {"method": "r²SCAN", "program": "dft", "energy_above_hull_meV_per_atom": 104, "magnetic_order": "none"}, "notes_on_the_results": {"notes": ["By Löwdin's projections, Sb's valence shell holds 1.70 s and 3.66 p electrons, of which the p orbital along the axis of Vzz holds 1.48 electrons, and the two across it 1.09 each on average. These counts move charge from anions to cations, so they compare only between sites with like neighbours, and to about 0.03 electron. In our tests such counts followed large changes of a gradient, but not always those of about 10%. In a few test crystals an s electron was worth about −19 mm/s of shift, and a p electron +1."]}, "run_times": {"this_property": ["r²SCAN single point with electric field gradients (8 atoms, 3,456 k-points): 12 s on 16 vCPUs (AMD EPYC).", "r²SCAN single point with electric field gradients (8 atoms, 1,805 k-points): 21 s on 4 vCPUs (AMD EPYC).", "r²SCAN single point (8 atoms, 900 k-points): 21 s on 4 vCPUs (AMD EPYC).", "Together these used 6.0 vCPU-minutes."]}}